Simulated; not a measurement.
{"formula": "Cs2TeBr6", "space_group": "Fm-3m", "property": "a U for most anions' p and metals' d shells, and the gap", "method": {"name": "ACBN0, starting from the crystal as relaxed in r²SCAN+rVV10", "program": "Octopus 16.4; Quantum ESPRESSO 7.5", "run_in": "PBEsol+U by ACBN0", "as_run": ["Octopus calculated a U, less its J, for each shell below, from its own orbitals and occupations by ACBN0, self-consistently in PBEsol, without spin or spin–orbit coupling and with no atom moved."], "by_quantity": ["band gap: PBEsol with ACBN0's U's"], "in_general": "ACBN0 gives most anions' p shells and most metals' filled or filling d shells a U, from their Hartree–Fock energy, self-consistently in PBEsol without spin–orbit coupling. Its orbitals aren't orthogonalised, which can change gaps by 1 eV. A magnet starts from its ground state's order, and its orbitals' states aren't searched. On 67 crystals, four magnetic, our tests missed measured gaps by 0.5 eV on average, and by up to 2.4. Octopus calculates the U's and the bands, and Quantum ESPRESSO checks the gap with the same U's. Our own scripts read the gaps from them."}, "notes": ["Octopus calculated a U, less its J, for each shell below, from its own orbitals and occupations by ACBN0, self-consistently in PBEsol, without spin or spin–orbit coupling and with no atom moved.", "The band edges were sought on the k-mesh, and at the ground state's own edges and nearest valleys."], "values": {"band_gap_by_ACBN0_in_eV": 2.41, "mean_U_of_the_most_electronegative_anion's_p_shell_by_ACBN0_in_eV": 4.6}, "structure": {"cell": {"a": 10.866}, "sites": [["Cs", "8c", 0.25, 0.25, 0.25], ["Te", "4a", 0, 0, 0], ["Br", "24e", 0.2499, 0, 0]], "relaxed_in": "r²SCAN+rVV10", "starting_structure": "a measured one from the Crystallography Open Database"}, "notes_on_the_results": {"notes": ["Hubbard U: Br 4p 4.65 and Te 5p 0.62 eV. No other shell gets one. A state counts towards a U by its share on that shell, so the U is smaller, often by half, where the shell's band mixes with another.", "Band gap: those U's give 2.41 eV (Quantum ESPRESSO, which checks it, gives 2.42 eV). It is indirect, and the least direct one is 2.75 eV. In plain PBEsol, on the same structure, the gap is 1.88 eV."]}, "run_times": {"this_calculation": ["Octopus, PBEsol ACBN0 self-consistent DFT+U ground state with a second run without U (9 atoms, 2×2×2 k-mesh, 46×46×46 real-space grid): 9.4 min on 16 vCPUs (Intel Xeon)."]}}